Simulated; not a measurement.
{"formula": "Ga2Ti2O7", "space_group": "P2_1/c", "property": "electronic permittivity and Born charges", "method": {"name": "HSE06 perturbation theory, with the ions held, on the structure from r²SCAN", "program": "dft", "known_error": "In our tests of HSE06 on 19 crystals without moments, the electronic permittivity was typically 2% from the measured one, and at worst 35% too low."}, "notes": ["The indices and the reflectance, at normal incidence, hold well below the gap and above the vibrations, and the polarisability is by Clausius and Mossotti's relation. A single permittivity is a mean over directions, and the single index and the reflectance follow from the mean electronic permittivity. The principal indices are listed lowest first, and the birefringence is their spread.", "Tensors have x along a and y in the plane of a and b, and a Born tensor is that of the atom at its site's listed position, with a row for each direction of the field. An element's sites are numbered in the structure's order.", "The structure's stability wasn't tested in HSE06.", "The remaining notes are on the crystal's structure and ground state.", "In a wide-gap oxide of Ti, V, Nb, Ta, Mo or W, the gap in r²SCAN is typically 0 to 15% below the measured edge of absorption, by our tests."], "values": {"electronic_permittivity": 3.7, "refractive_index": 1.92, "principal_refractive_indices": [1.873, 1.93, 1.963], "birefringence": 0.09, "reflectance_below_the_gap": 0.1, "electronic_polarisability_Å3_per_formula_unit": 15.6, "electronic_permittivity_tensor": [[3.72, 0, -0.04], [0, 3.85, 0], [-0.04, 0, 3.52]], "born_charges_e": [{"site": "Ga", "mean": 3.36, "tensor": [[3.41, 0.45, 0.16], [0.05, 3.25, 0.05], [0.42, -0.43, 3.44]]}, {"site": "Ti", "mean": 4.45, "tensor": [[4.5, 0.41, -0.24], [0.07, 4.94, 0.05], [-0.47, -0.38, 3.92]]}, {"site": "O1", "mean": -2.43, "tensor": [[-2.38, 1.82, 1.45], [1.57, -2.78, -1.4], [1.56, -1.66, -2.14]]}, {"site": "O2", "mean": -2.28, "tensor": [[-2.48, -0.77, -0.47], [-1.11, -2.05, -0.49], [-0.73, -0.37, -2.32]]}, {"site": "O3", "mean": -2.01, "tensor": [[-1.57, -0.88, 0.59], [-0.73, -2.81, 0.75], [0.54, 0.85, -1.64]]}, {"site": "O4", "mean": -2.31, "tensor": [[-2.67, -0.77, -0.75], [-0.99, -1.93, -0.54], [-0.55, -0.35, -2.32]]}]}, "structure": {"cell": {"a": 5.208, "b": 9.813, "c": 5.453, "beta": 98.59}, "sites": [["Ga", "4e", 0.3328, 0.187, 0.6557], ["Ti", "4e", 0.1673, 0.6167, 0.3273], ["O", "2a", 0, 0, 0], ["O", "4e", 0.0962, 0.2239, 0.3457], ["O", "4e", 0.3093, 0.001, 0.647], ["O", "4e", 0.431, 0.7172, 0.5244]], "relaxed_in": "r²SCAN", "starting_structure": "a calculated one from the Alexandria database"}, "ground_state": {"method": "r²SCAN", "program": "dft", "energy_above_hull_meV_per_atom": 97, "magnetic_order": "none"}, "run_times": {"this_property": ["HSE06 single point (22 atoms, 12 k-points): 16 s on 16 vCPUs (AMD EPYC).", "HSE06 DFPT permittivity and Born charges with their ground state (22 atoms, 12 k-points): 5.9 min on 16 vCPUs (AMD EPYC).", "Together these used 99 vCPU-minutes."]}}